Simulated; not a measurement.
{"formula": "Cs2HfF6", "space_group": "P-3m1", "property": "relaxed structure and ground state", "method": {"name": "BLYP", "program": "dft", "in_general": "The crystal is relaxed with density functional theory in a plane-wave PAW code, using BLYP, a GGA functional, with spin. DFT starts from a learned potential's guess (PET-MAD or PET-OMat) where that lies near the starting structure, and from the starting structure too where the guess goes far. A few collinear magnetic orders are tried wherever a moment survives, and the relaxation keeps the starting symmetry unless such an order lowers it. All this is at 0 K, for perfectly ordered crystals, without zero-point energy, spin–orbit coupling, a Hubbard U or long-range dispersion forces."}, "values": {"volume_Å3_per_atom": 22.07, "density_g_per_cm3": 4.67, "formation_energy_eV_per_atom": -3.553, "band_gap_eV": 7.02, "least_direct_gap_eV": 7.02, "magnetic_order": "none"}, "structure": {"cell": {"a": 6.592, "c": 5.277}, "sites": [["Cs", "2d", "1/3", "2/3", 0.3157], ["Hf", "1a", 0, 0, 0], ["F", "6i", 0.1482, 0.8518, 0.7855]], "relaxed_in": "BLYP", "starting_structure": "a measured one from the Crystallography Open Database", "before_relaxation": {"space_group": "P-3m1", "cell": {"a": 6.39, "c": 5}, "sites": [["Cs", "2d", "1/3", "2/3", 0.308], ["Hf", "1a", 0, 0, 0], ["F", "6i", 0.16, 0.84, 0.802]]}}, "measured": ["Measured at an unlisted temperature: a = 6.390 Å and c = 5.000 Å (Bode and Teufer, Zeitschrift für anorganische und allgemeine Chemie 283, 18, 1956; COD 1534289). The relaxed volume is 12.3% larger. In the measured cell, the relaxed fractional coordinates put every atom within 0.16 Å of its measured place."], "notes_on_the_results": {"notes": ["Relaxed Cs₂HfF₆: space group P-3m1, 9 atoms in the primitive cell, 22.07 Å³ per atom, 4.67 g/cm³", "Neighbours: Cs has 12 F (3 at 3.26, 6 at 3.35 and 3 at 3.51 Å) [CsF₁₂ anticuboctahedron]. Hf has 6 F at 2.04 Å [HfF₆ octahedron]. F has 1 Hf at 2.04 Å and 4 Cs (1 at 3.26, 2 at 3.35 and 1 at 3.51 Å).", "DFT ends in this structure both from the starting structure and from a learned potential's guess.", "Formation energy: −3.553 eV per atom, from bcc Cs (space group Im-3m), hcp Hf (space group P6_3/mmc) and F₂ molecules.", "Magnetism: no moments survive from a start with parallel spins.", "Band gap (BLYP): 7.02 eV, direct, at Γ. The valence bands are as high at a point near k = (0, 0, 0.17), to within 0.01 eV. Here k is in the reciprocal axes of the conventional cell."]}, "run_times": {"this_calculation": ["BLYP single point, 3 runs (9 atoms): from 3 s (60 k-points, spin-polarised) to 3 s (243 k-points) on 4 vCPUs (AMD EPYC), summing to 9 s.", "BLYP relaxation, 2 runs (9 atoms): 8 s (36 k-points, 5 steps) and 14 s (60 k-points, 9 steps) on 4 vCPUs (AMD EPYC).", "BLYP single point with band energies, 2 runs (9 atoms, 60 k-points): 2 s (bands at 9 k-points) and 4 s (bands at 52 k-points) on 4 vCPUs (AMD EPYC).", "Together these used 2.5 vCPU-minutes."]}}